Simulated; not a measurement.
{"formula": "Cr3(P2O7)2", "space_group": "P-1", "property": "effective masses", "method": {"name": "r²SCAN+U without spin–orbit coupling or phonons, as the bare bands' conductivity masses, averaged over each edge's carriers at 300 K", "program": "The DFT code and BoltzTraP2 26.3.1"}, "notes": ["A carrier's mass is the harmonic mean over directions.", "The distance to the next band is the least at one k-point, among the states within 0.1 eV of the edge.", "A density-of-states mass is that of one band with both spins which would hold as many carriers.", "The moments are held in their order, which a real crystal may have lost at 300 K. Another order, even of nearly the same energy, can halve or double a heavy mass.", "Values are capped at 50 mₑ. A heavier mass is only rough, and the interpolation's noise can make it far too light.", "These masses can depend strongly on the U, and with the same U two codes differed by a quarter in one of our tests. Real carriers in such a crystal may hop as small polarons, which are left out.", "Coordinates of k are in the reciprocal axes of the conventional cell.", "The remaining notes are on the crystal's structure and ground state.", "In our tests on oxides, the gap in r²SCAN with a U missed measured ones by 0.5 eV on average, and was about as often too wide as too narrow.", "r²SCAN+U can choose the wrong magnetic order, or give one to a crystal that really has none."], "caution": "Some of these results are doubtful; see the notes after them.", "structure": {"cell": {"a": 4.726, "b": 7.894, "c": 12.695, "alpha": 89.66, "beta": 89.63, "gamma": 87.74}, "sites": [["Cr", "1a", 0, 0, 0], ["Cr", "1h", 0.5, 0.5, 0.5], ["Cr", "2i", 0.2126, 0.9897, 0.7633], ["Cr", "2i", 0.2663, 0.4911, 0.7306], ["P", "2i", 0.001, 0.7535, 0.5615], ["P", "2i", 0.2601, 0.2625, 0.1563], ["P", "2i", 0.2677, 0.7947, 0.3489], ["P", "2i", 0.474, 0.2506, 0.9373], ["O", "2i", 0.018, 0.7986, 0.2738], ["O", "2i", 0.0234, 0.876, 0.6501], ["O", "2i", 0.0899, 0.4001, 0.2086], ["O", "2i", 0.0942, 0.0965, 0.1399], ["O", "2i", 0.1503, 0.8412, 0.464], ["O", "2i", 0.1795, 0.5877, 0.5838], ["O", "2i", 0.2257, 0.7962, 0.0329], ["O", "2i", 0.2962, 0.2915, 0.4656], ["O", "2i", 0.3118, 0.0872, 0.9083], ["O", "2i", 0.3135, 0.3249, 0.0384], ["O", "2i", 0.395, 0.6112, 0.3624], ["O", "2i", 0.4415, 0.3824, 0.8543], ["O", "2i", 0.4558, 0.7801, 0.7925], ["O", "2i", 0.4882, 0.9192, 0.3224]], "relaxed_in": "r²SCAN+U (U = 1 eV on Cr)", "starting_structure": "a calculated one from the Materials Project"}, "values": {"electron_mass_mₑ": 6.6, "electron_masses_by_direction_mₑ": {"at 12° from [111]": 3.1, "at 6° from [11−1]": 9.6, "at 28° from [1−10]": 28}, "electron_density_of_states_mass_mₑ": 6.3, "effective_density_of_conduction_states_at_300_K_per_cm3": 4e+20, "conduction_bottom_at": "near k = (−0.33, 0.1, 0.23)", "distance_to_the_next_conduction_band_of_its_spin_eV": 0.01, "distance_to_the_conduction_bottom_of_the_other_spin_eV": 0.83, "hole_mass_mₑ": 18, "hole_masses_by_direction_mₑ": {"at 4° from b": 6.8, "at 14° from the normal to the bc plane": "over 50", "at 13° from c": "over 50"}, "hole_density_of_states_mass_mₑ": 8.9, "effective_density_of_valence_states_at_300_K_per_cm3": 6.7e+20, "valence_top_at": "zone-boundary point k = (0.5, 0.5, 0.5)", "distance_to_the_next_valence_band_of_its_spin_eV": 0.0, "distance_to_the_valence_top_of_the_other_spin_eV": 1.88}, "ground_state": {"method": "r²SCAN+U", "program": "dft", "energy_above_hull_meV_per_atom": 6, "magnetic_order": "ferrimagnetic", "kind_of_order_is_decided_in_this_method": false}, "notes_on_the_results": {"notes": ["Holes, whose edge lies at the zone-boundary point k = (0.5, 0.5, 0.5): 6.81 mₑ at 4° from b, 82 at 14° from the normal to the bc plane and 150 at 13° from c, with a harmonic mean of 18.1. Their density-of-states mass, that of one band with both spins which would hold as many carriers as all their valleys do, is 8.89 mₑ. At the edge's own wavevector, the next band of its spin lies 0.02 eV lower. Among the states within 0.1 eV of the edge, that vertical distance falls to zero. The other spin's edge lies about 1.88 eV lower.", "The gap of these bands, 1.17 eV, is well under HSE06's, 2.64, but HSE06 can overstate the gaps of such compounds, so either may be the nearer.", "The remaining notes are on the crystal's structure and ground state.", "The magnetic order is undecided, since the lowest states are too close to rank with confidence.", "The gap depends on the order: in r²SCAN+U and on the same k-points, another state, with opposed spins and no net moment, has a gap that is 0.09 eV wider."], "on_the_method": {"known_error": "We have no test on magnets or on bands as narrow as its electrons' and holes', whose masses depend strongly on the functional and the U, and whose real carriers often hop as small polarons."}}, "run_times": {"this_property": ["r²SCAN+U single point with band energies, 8 runs (42 atoms, 96 k-points, spin-polarised): from 54 s (bands at 1 k-point) to 2.5 min (bands at 160 k-points) on 16 vCPUs (AMD EPYC), summing to 16 min.", "BoltzTraP2, band interpolation and Boltzmann transport (42 atoms, 7 bands, 586 irreducible k-points): 6 s on 4 vCPUs (AMD EPYC).", "Together these used 4.3 vCPU-hours."]}}